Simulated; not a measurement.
{"formula": "Rb3FeO3", "space_group": "C2/m", "property": "magnetocrystalline anisotropy and orbital moments", "method": {"name": "r²SCAN with spin–orbit coupling, in the projected form, by second variation", "program": "dft", "known_error": "On insulators with first-row d³ or high-spin d⁵ ions in our tests, it missed the measured anisotropy by up to 0.35 meV per magnetic atom. On eight of those in the DFT code, second variation missed by up to 0.13 meV, which was half of that crystal's measured value, and gave the wrong sign for one with a tiny anisotropy. r²SCAN has no unique form for spins that can tilt. On 60 random magnets with small cells, in the DFT code but with older PAW data and coarser k-meshes, the spin–orbit part in its multicollinear form, which we trust less, differed from the projected form's by a median of 21%, and had the other sign for 6. In the projected form, second variation came within 10% of self-consistent runs for 56 of the 58 of those that had both."}, "notes": ["These values belong to the calculated collinear order, which may well not be the real one, and another order would have others.", "The anisotropy is for 0 K, and includes the dipolar energy. We haven't tested the orbital moments against measurements.", "An element's sites are numbered as they come in the structure.", "The remaining notes are on the crystal's structure and ground state.", "In our tests on oxides, the gap in r²SCAN with a U missed measured ones by 0.5 eV on average, and was about as often too wide as too narrow.", "r²SCAN+U can choose the wrong magnetic order, or give one to a crystal that really has none."], "caution": "Some of these results are doubtful; see the notes after them.", "values": {"anisotropy_constant_MJ_per_m3": 0.019, "anisotropy_energy_meV_per_magnetic_atom": 0.016, "easy_axis": "[2 0 −1]", "hard_axis": "b", "direction_is_clear_of_the_known_error": false, "orbital_moments_μB": {"spins along [2 0 −1]": {"Fe": 0.017, "O2": 0.003}, "spins along [0.58 0 1]": {"Fe": 0.017, "O2": 0.002}}}, "structure": {"cell": {"a": 7.442, "b": 11.499, "c": 6.794, "beta": 103.62}, "sites": [["Rb", "4g", 0, 0.1899, 0], ["Rb", "4h", 0, 0.2632, 0.5], ["Rb", "4i", 0.3725, 0, 0.1524], ["Fe", "4i", 0.1643, 0, 0.6449], ["O", "4i", 0.0965, 0, 0.3481], ["O", "8j", 0.2144, 0.3672, 0.2351]], "relaxed_in": "r²SCAN+U (U = 2.5 eV on Fe)", "starting_structure": "a calculated one from the Materials Project"}, "ground_state": {"method": "r²SCAN+U", "program": "dft", "energy_above_hull_meV_per_atom": 0, "magnetic_order": "antiferromagnetic"}, "notes_on_the_results": {"notes": ["In the calculated order, spins are opposed in all of the Fe–Fe pairs at 2.75 Å. The real crystal's pattern can be another.", "Spin–orbit coupling is added to the collinear state by second variation. In r²SCAN the spin moments within atomic spheres are Fe ±3.54, O2 ±0.23 μB. This calculation leaves out the U, so its moments and gap differ from the ground state's. Without spin–orbit coupling, and on a rough k-mesh, the gap is about 2.1 eV.", "The easiest direction comes out as [2 0 −1]. Spins along [0.58 0 1] cost 0.0165 meV per magnetic atom more, and along b, the hardest, 0.0763. The barrier between the first two is K = 0.0187 MJ/m³, to within about 0.0019 from the k-points and their smearing. K is less than semilocal functionals usually miss by in an insulator, so which direction is easier isn't settled.", "In meV per magnetic atom, the energy along [0.58 0 1] less that along [2 0 −1] is made of −0.0101 from spin–orbit coupling in second variation and +0.0265 from the dipolar fields between the atoms (without a sample's shape). Half the change in each element's spin–orbit energy is Rb −0.0046, Fe −0.0315, O +0.0238. That splits what two elements cause together equally between them, and would add up to the first part if second order were exact.", "Orbital moments are means over a site's atoms, projected on orthogonalised (Löwdin) atomic orbitals, in second variation, and positive where parallel to the atom's spin.", "The elements' parts nearly cancel, so second variation may be far off a self-consistent result.", "The dipolar part is summed over the spin density of the run without spin–orbit coupling. It leaves out each atom's field on itself, taking an atom to be all the points that lie nearest to it. With touching spheres as the atoms, it would be +0.0380 meV per magnetic atom, in place of +0.0265.", "In its projected form, r²SCAN sees the spin density only along the direction that is being tested, so a tilt of the spins away from that direction has no exchange field.", "The finest k-mesh has 288 points, with a smearing of 0.05 eV. The directions are compared by their free energies at that smearing. The PAW data and the cutoff, of 594 eV, are the defaults of the DFT code."]}, "run_times": {"this_property": ["r²SCAN single point (14 atoms, 36 k-points, spin-polarised): 30 s on 4 vCPUs (Intel Xeon).", "NumPy and SciPy, dipolar sum over the spin density: 17 s on 4 vCPUs (Intel Xeon).", "r²SCAN single point with force-theorem magnetic anisotropy, continued from the converged state (14 atoms, 36 k-points, 288-point k-mesh for the non-self-consistent bands, spin-polarised): 3.2 min on 4 vCPUs (Intel Xeon).", "Together these used 16 vCPU-minutes."]}}